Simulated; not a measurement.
{"formula": "NaPTeO5", "space_group": "P-1", "property": "relaxed structure and formation energy", "method": {"name": "r²SCAN", "program": "dft", "known_error": "On oxides and halides in our tests, it missed measured formation enthalpies by 0.07 eV per atom and volumes by 1% on average. Its competing phases and elements may have used one too. Put on one zero, their energies agreed within 0.13 meV per atom in nine of ten, but about one magnetic run in fifty ended in another state."}, "notes": ["A learned potential took the relaxation's first steps, and DFT finished it. No distortion of lower symmetry was looked for, except any that an order of spins or orbitals brings, so the crystal may be unstable against one.", "The values with spin–orbit coupling rest on a further run, with no atom moved. All the others leave it out.", "The hull is built from a list of measured and predicted phases of these elements, in the same method. Most of those were relaxed by a learned potential and then loosely by DFT, which in a few left the potential's cell as it was.", "A label such as O1 counts that element's sites, in the structure's order.", "Our list of phases has no other structure of this formula, so none was compared.", "The gap in r²SCAN is typically 20 to 30% too narrow, by our tests."], "values": {"formation_energy_eV_per_atom": -1.936, "energy_above_hull_meV_per_atom": 0, "cohesive_energy_eV_per_atom": 4.55, "band_gap_eV": 4.28, "gap_is_direct": false, "least_direct_gap_eV": 4.38, "density_g_per_cm3": 4.09, "volume_Å3_per_atom": 13.27, "magnetic_order": "none", "formation_energy_with_spin_orbit_eV_per_atom": -1.928, "band_gap_with_spin_orbit_eV": 4.23, "least_direct_gap_with_spin_orbit_eV": 4.32, "dimensions_of_bonding": 3, "is_polar": false, "nearest_neighbours_Å": {"P–O": 1.5, "Te–O": 1.92, "Na–O": 2.3}, "neighbours": {"Na": "8 O at 2.30 to 2.97 Å", "P": "4 O (1 at 1.50, 2 at 1.56 and 1 at 1.57 Å)", "Te": "5 O (1 at 1.92, 1 at 2.08 and 3 at 2.12 Å)", "O1": "1 P at 1.50 Å and 2 Na at 2.30 and 2.42 Å", "O2 and O4": "1 P at 1.56 to 1.57 Å, 1 Te at 2.12 Å (P–O–Te 119 to 139°) and 1 Na at 2.40 to 2.64 Å", "O3": "2 Te at 1.92 and 2.08 Å (105° apart) and 2 Na at 2.33 and 2.97 Å", "O5": "1 P at 1.56 Å, 1 Te at 2.12 Å (P–O–Te 133°) and 2 Na at 2.66 and 2.78 Å"}, "shortest_distances_of_other_pairs_Å": {"Na–P": 3.07, "Na–Na": 3.48}, "lowest_mixture_of_other_formulas": [{"formula": "NaPO3", "space_group": "P-1", "share_of_atoms": 0.625, "formation_energy_eV_per_atom": -2.407, "structure_is_from": "the Materials Project"}, {"formula": "TeO2", "space_group": "P4_32_12", "share_of_atoms": 0.375, "formation_energy_eV_per_atom": -1.056, "structure_is_from": "the Materials Project"}], "energy_above_that_mixture_meV_per_atom": -36}, "measured": ["Measured: band gap 3.83 eV (powder, 298 K, UV-vis-NIR diffuse reflectance)."], "structure": {"cell": {"a": 5.637, "b": 6.529, "c": 6.834, "alpha": 103.14, "beta": 106.66, "gamma": 109.38}, "sites": [["Na", "2i", 0.1738, 0.3567, 0.1219], ["P", "2i", 0.1777, 0.3633, 0.6748], ["Te", "2i", 0.3804, 0.9443, 0.7448], ["O", "2i", 0.0396, 0.6419, 0.2397], ["O", "2i", 0.0508, 0.2121, 0.4253], ["O", "2i", 0.2612, 0.9326, 0.9795], ["O", "2i", 0.3739, 0.6099, 0.7012], ["O", "2i", 0.3769, 0.2755, 0.8015]], "relaxed_in": "r²SCAN", "before_relaxation": {"source": "a calculated one from the Open Quantum Materials Database", "space_group": "P-1", "cell": {"a": 5.523, "b": 6.519, "c": 6.703, "alpha": 103.59, "beta": 104.97, "gamma": 109.79}, "sites": [["Na", "2i", 0.1791, 0.356, 0.1228], ["P", "2i", 0.1767, 0.3604, 0.6691], ["Te", "2i", 0.3851, 0.9484, 0.7422], ["O", "2i", 0.0539, 0.6514, 0.2468], ["O", "2i", 0.0594, 0.204, 0.4178], ["O", "2i", 0.257, 0.9362, 0.9854], ["O", "2i", 0.3724, 0.6098, 0.6925], ["O", "2i", 0.3844, 0.2823, 0.8043]]}}, "notes_on_the_results": {"notes": ["Through its 8 O, Na shares edges with 3 Na, 2 P and 3 Te, and corners with 2 P and 2 Te. Through its 4 O, P shares edges with 2 Na, and corners with 2 Na and 3 Te. Through its 5 O, Te shares edges with 3 Na and 1 Te, and corners with 2 Na and 3 P.", "The formation energy is relative to bcc Na, black P (measured enthalpies usually start from red P or else from white P, which lies higher), trigonal Te and O₂ molecules.", "The relaxed crystal is itself among the listed phases, one from OQMD.", "No moments survive from a start with parallel spins.", "The band gap is indirect, from the zone-boundary point k = (−0.5, 0.5, 0.5) to a point near k = (0.42, −0.32, 0.22). The least direct gap lies at a point near k = (−0.48, 0.54, 0.19). Here k is in the reciprocal axes of the conventional cell."]}, "run_times": {"relaxation_and_ground_state": ["r²SCAN single point, 2 runs (16 atoms): 6 s (48 k-points, spin-polarised) and 9 s (210 k-points) on 16 vCPUs (AMD EPYC).", "r²SCAN single point (16 atoms, 36 k-points): 9 s on 4 vCPUs (AMD EPYC).", "r²SCAN relaxation (16 atoms, 48 k-points, 9 steps): 12 s on 16 vCPUs (AMD EPYC).", "r²SCAN single point with band energies, 2 runs (16 atoms, 48 k-points): 8 s (bands at 68 k-points) and 11 s (bands at 150 k-points) on 16 vCPUs (AMD EPYC).", "r²SCAN single point with band energies (16 atoms, 48 k-points, bands at 30 k-points): 16 s on 4 vCPUs (AMD EPYC).", "r²SCAN+SOC single point with band energies (16 atoms, 36 k-points, bands at 16 k-points): 11 s on 16 vCPUs (AMD EPYC).", "Together these used 17 vCPU-minutes."]}}